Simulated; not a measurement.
{"formula": "ScMg3Pd2", "space_group": "Pmc2_1", "property": "optical response and colour of a metal", "method": {"name": "r²SCAN", "program": "dft", "known_error": "In our tests on 21 metals, its reflectance near 633 nm missed the measured one by 4 percentage points in the median, but by 19 to 28 in copper, TiN and AuAl₂, and in an earlier test by 38 in VN."}, "notes": ["The spectrum is that of independent particles, without local fields or spin–orbit coupling. The free electrons' damping isn't calculated, but taken as 0.1 eV. The transitions between bands are smeared by 0.1 eV, and their lifetimes, which would smooth peaks and dips, are left out.", "A reflectance is a flat surface's at normal incidence, and the colour is that of its mirror reflection in daylight. They and ε are means over polarisations. The film is free-standing and has that mean ε, and the sunlight is AM1.5G. The sphere is far smaller than the wavelength, and a value for a range is a mean over photon energy.", "The lowest plasmon is taken as the first energy at which ε₁ rises through zero with an ε₂ under 2, or under 5 if that zero is sharp. The strongest peak of energy loss can lie far higher. Over 8 eV ε₁ often grazes zero, so the plasmon can be many eV wide, and another zero could have counted. Its energy hasn't been tested against measurement."], "values": {"unscreened_plasma_energy_of_free_electrons_eV": 4.4, "least_unscreened_plasma_energy_over_polarisations_eV": 3.92, "polarisation_of_plasmon_and_onset": "along a", "lowest_plasmon_eV": 10.85, "interband_onset_eV": null, "reflectance_percent": {"450 nm": 59, "550 nm": 65, "633 nm": 69, "650 nm": 69}, "permittivity_at_633_nm": {"ε1": -12, "ε2": 15}, "interband_ε2": {"0.5 eV": 97, "0.75 eV": 60, "1 eV": 40, "1.25 eV": 29, "1.5 eV": 22, "2 eV": 14, "3 eV": 7.7, "5 eV": 4.6}, "plasmonic_quality_−ε1/ε2_at_633_nm": 0.79, "colour_CIELAB": {"L*": 85, "a*": 0, "b*": 6, "C*": 6}, "sunlight_absorbed_by_an_opaque_piece_percent": 30, "daylight_through_a_10_nm_film_percent": 31, "width_of_hyperbolic_range_eV": 0.0, "absorption_of_a_small_sphere_in_water_um2_per_um3": {"400 to 700 nm": 23, "700 to 1350 nm": 4.1}, "mean_interband_ε2_from_800_to_2500_nm": 46}, "structure": {"cell": {"a": 4.081, "b": 8.309, "c": 6.653}, "sites": [["Sc", "2a", 0, 0.0794, 0], ["Mg", "2a", 0, 0.313, 0.3866], ["Mg", "2b", 0.5, 0.1985, 0.676], ["Mg", "2b", 0.5, 0.4216, 0.0696], ["Pd", "2a", 0, 0.3788, 0.7872], ["Pd", "2b", 0.5, 0.1096, 0.2833]], "relaxed_in": "r²SCAN", "starting_structure": "a calculated one from the Alexandria database"}, "ground_state": {"method": "r²SCAN", "program": "dft", "energy_above_hull_meV_per_atom": 28, "magnetic_order": "none"}, "notes_on_the_results": {"notes": ["The free electrons' plasma energy is 4.40 eV (5.0 along a, 3.9 along b and 4.2 along c). The plasmon is given for light polarised along a, where the crystal conducts best. With the transitions between bands, the lowest plasmon lies at 10.85 eV, where that polarisation's ε₁ rises through zero and ε₂, with the free electrons' part, is 0.96.", "For light polarised along a, the ε₂ of the transitions between bands is already over 1 at 0.3 eV, the lowest energy that is looked at, so no onset is given. A clear window, in which it stays under 1 just above the plasmon, is looked for only where the plasmon lies under 5 eV.", "At 633 nm, depending on the polarisation, it reflects 72% along a, 65% along b and 68% along c, a contrast of 7 points.", "The absorption of a small sphere of it in water has no strong, clear peak between 0.5 and 5 eV, but rises to 115 μm² per μm³ by 5 eV. The sphere's plasmon needs ε₁ near −3.5 and a small ε₂.", "The remaining notes are on the crystal's structure and ground state.", "The crystal lies 28 meV per atom above another structure of this formula, one built by analogy with a form of Mg₃Ni₂Ga, in space group Fd-3m."]}, "run_times": {"this_property": ["r²SCAN single point with independent-particle optics (12 atoms, 280 k-points, 140-point k-mesh for the optics, 176 bands, k·p interpolation between the k-points): 2.5 min on 4 vCPUs (AMD EPYC)."]}}